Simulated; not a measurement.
{"formula": "CsLiFe2Cl6", "space_group": "P1", "property": "orbital make-up of the electronic states", "method": {"name": "r²SCAN+U+rVV10 (U = 2.5 eV on Fe), with Löwdin's projections of the states", "program": "our DFT code", "known_error": "In our tests on eleven compounds of Cr to Ni, VASP's U, which acts on other orbitals than our DFT code's, gave the d states 1 to 9 points more of the valence edge, in one made the lowest empty state another band's, and moved the d states' centre up by up to 0.4 eV and the anion's p down by up to 0.6 in the five where those were compared, while another choice of orbitals often changes a share by 10 to 60% of itself."}, "notes": ["Our DFT code projects the states on free atoms' orbitals, made orthogonal by Löwdin's method, and our own script averages over energy, so counts and shares are approximate.", "A shell's centre is the mean energy of the middle 80% of its filled states, over all its element's atoms, and its marks are the means around their 10% and 90% points. Its count includes its share of the bonds, so a formally empty shell has one too.", "Energies are from the valence-band top, and states are counted down to −12 eV, or −17 for Cs 5p and Cl 3p. A shell may have gaps between its marks, so its centre is a mean and needn't be a level. Weight in a distant band can pull a mark far out, and the centre too.", "The U lowers the filled states of the shell that it acts on and raises the empty ones, so these figures depend on its size.", "The shares of the highest filled and the lowest empty state are means over any states that are degenerate with them. Those within 0.3 eV can differ, since a flatter band nearby can outweigh that state.", "The rest of the states lies in shells that aren't named, such as most elements' outer s, or in no orbital, as between the atoms. Most metals' empty p shells aren't projected on, so their neighbours' counts and shares take in part of that weight.", "The empty d shell of Cs isn't projected on, so the other atoms' shares take in part of that weight.", "These states are calculated without spin–orbit coupling, which would split Cs 5p.", "The remaining notes are on the crystal's structure and ground state.", "In our tests on five chlorides and bromides, the gap in r²SCAN with a U was up to 1.5 eV too narrow.", "r²SCAN+U+rVV10 can choose the wrong magnetic order, or give one to a crystal that really has none."], "caution": "The crystal's structure or ground state is in some doubt; see the notes after the results.", "structure": {"cell": {"a": 6.406, "b": 6.976, "c": 7.527, "alpha": 58.57, "beta": 78.64, "gamma": 87.32}, "sites": [["Cs", "1a", 0, 0, 0], ["Li", "1a", 0.3971, 0.5361, 0.6459], ["Fe", "1a", 0.2532, 0.3978, 0.2737], ["Fe", "1a", 0.689, 0.1261, 0.4918], ["Cl", "1a", 0.0528, 0.0475, 0.4868], ["Cl", "1a", 0.1128, 0.5416, 0.4809], ["Cl", "1a", 0.1831, 0.5251, 0.9444], ["Cl", "1a", 0.543, 0.1678, 0.7737], ["Cl", "1a", 0.5801, 0.8827, 0.406], ["Cl", "1a", 0.6254, 0.4767, 0.2009]], "relaxed_in": "r²SCAN+U+rVV10 (U = 2.5 eV on Fe)", "starting_structure": "a calculated one from the Alexandria database"}, "values": {"filled_shells": {"Cs 5p": {"electrons_per_atom": 6.0, "centre_eV": -7.01, "lower_mark_eV": -7.1, "upper_mark_eV": -6.7}, "Fe 3d": {"electrons_per_atom": 6.2, "centre_eV": -3.59, "lower_mark_eV": -5.3, "upper_mark_eV": -0.5}, "Cl 3p": {"electrons_per_atom": 5.7, "centre_eV": -2.53, "lower_mark_eV": -4.3, "upper_mark_eV": -1.4}}, "shares_within_0.3_eV_of_the_valence_band_top_percent": {"Fe 3d": 79, "Cl 3p": 19, "the rest": 2}, "shares_within_0.3_eV_of_the_conduction_band_bottom_percent": {"Fe 3d": 87, "Cl 3p": 8, "the rest": 5}, "shares_of_the_highest_filled_state_percent": {"Fe 3d": 77, "Cl 3p": 20, "the rest": 2}, "shares_of_the_lowest_empty_state_percent": {"Fe 3d": 90, "Cl 3p": 5, "the rest": 4}}, "ground_state": {"method": "r²SCAN+U+rVV10", "program": "our DFT code", "energy_above_hull_meV_per_atom": 92, "magnetic_order": "antiferromagnetic"}, "notes_on_the_results": {"notes": ["The highest energy at which Cs 5p holds most of the states is −6.89 eV, and the next band begins 1.45 eV above that.", "The remaining notes are on the crystal's structure and ground state.", "The crystal's relaxation moved far from the starting structure.", "The electrons with a U may settle in several states, and this is the lowest that a search found in this cell."]}, "run_times": {"this_property": ["Our DFT code, r²SCAN+U+rVV10 single point with density of states (20 atoms, 48 k-points, 360-point k-mesh for the density of states, spin-polarised): 4.9 min on 16 vCPUs (Intel Xeon)."]}}